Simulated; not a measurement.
{"formula": "Ca2CuGe", "space_group": "P2_1/m", "property": "Bader charges", "method": {"name": "r²SCAN, with Bader's analysis of the density", "program": "our DFT code", "known_error": "In our tests on over 100 crystals, our DFT code's and VASP's mean charges of an element differed by 0.01 e in the median, and by about 0.3 e at most, in perchlorates, where our DFT code's match a calculation with all the electrons."}, "notes": ["A Bader charge is not an oxidation state: in a salt it's usually smaller, and in an alloy it also counts how the atoms share the space.", "Our own script averages the atoms' charges, and gives any maximum of the density on a bond between two like atoms of a non-metal or metalloid to those atoms.", "Electrons between the atoms, as in an electride, count as an atom's unless the density has a maximum there."], "caution": "The crystal's structure or ground state is in some doubt; see the notes after the results.", "values": {"mean_charges_e": {"Ca": 1.34, "Cu": -1.02, "Ge": -1.66}, "mean_basin_volumes_Å3": {"Ca": 15.9, "Cu": 29.0, "Ge": 36.7}}, "structure": {"cell": {"a": 5.806, "b": 4.32, "c": 8.262, "beta": 109.58}, "sites": [["Ca", "2e", 0.2101, 0.25, 0.4233], ["Ca", "2e", 0.7139, 0.25, 0.9349], ["Cu", "2e", 0.1809, 0.25, 0.7731], ["Ge", "2e", 0.6541, 0.25, 0.2856]], "relaxed_in": "r²SCAN", "starting_structure": "a calculated one from the Alexandria database"}, "ground_state": {"method": "r²SCAN", "program": "our DFT code", "energy_above_hull_meV_per_atom": 93, "magnetic_order": "ferromagnetic", "kind_of_order_is_decided_in_this_method": false}, "notes_on_the_results": {"notes": ["The remaining notes are on the crystal's structure and ground state.", "DFT often gives a metal weak moments that the real one lacks, so this one's may not be real."]}, "run_times": {"this_property": ["Our DFT code, r²SCAN single point with Bader charges (8 atoms, 480 k-points, spin-polarised): 50 s on 16 vCPUs (Intel Xeon)."]}}